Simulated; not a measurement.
{"formula": "Sr2Pt2In3", "space_group": "C2/m", "property": "orbital make-up of the electronic states", "method": {"name": "r²SCAN, with Löwdin's projections of the states", "program": "our DFT code", "known_error": "In our tests on 61 crystals, our DFT code and VASP agreed within 0.05 eV on a centre and 1 point on a share nine times in ten, but another choice of orbitals often changes a share by 10 to 60% of itself, and typically moves a centre by 0.1 eV, or by 0.3 for an early metal's d and 0.7 for a metal's p."}, "notes": ["Our DFT code projects the states on free atoms' orbitals, made orthogonal by Löwdin's method, and our own script averages over energy, so counts and shares are approximate.", "A shell's centre is the mean energy of the middle 80% of its filled states, over all its element's atoms, and its marks are the means around their 10% and 90% points. Its count includes its share of the bonds, so a formally empty shell has one too.", "Energies are from the Fermi level, and states are counted down to −12 eV, or −17 for In 5s and In 5p. A shell may have gaps between its marks, so its centre is a mean and needn't be a level. Weight in a distant band can pull a mark far out, and the centre too.", "Densities of states are of both spins, and are converged to about 5%, except beside narrow peaks and in dips. Those at the Fermi level are averaged over about 0.1 eV, so beside a steep edge they take in its tail.", "The rest of the states lies in shells that aren't named, such as most elements' outer s, or in no orbital, as between the atoms. Most metals' empty p shells aren't projected on, so their neighbours' counts and shares take in part of that weight.", "The empty d shell of Sr is projected on for the shares, and not for the counts.", "The d shell of Sr is wide enough to take in part of the neighbours' states, so its weight at the Fermi level can be too high.", "These states are calculated without spin–orbit coupling, which would split In 5p and Pt 5d."], "structure": {"cell": {"a": 11.166, "b": 4.464, "c": 7.817, "beta": 116.81}, "sites": [["Sr", "4i", 0.3568, 0, 0.2219], ["Pt", "4i", 0.3665, 0, 0.7942], ["In", "2a", 0, 0, 0], ["In", "4i", 0.1391, 0, 0.4432]], "relaxed_in": "r²SCAN", "starting_structure": "a calculated one from the Alexandria database"}, "values": {"filled_shells": {"Pt 5d": {"electrons_per_atom": 9.2, "centre_eV": -3.18, "lower_mark_eV": -4.3, "upper_mark_eV": -2.1}, "In 5s": {"electrons_per_atom": 1.3, "centre_eV": -5.74, "lower_mark_eV": -8.2, "upper_mark_eV": -1.5}, "In 5p": {"electrons_per_atom": 2.4, "centre_eV": -2.83, "lower_mark_eV": -6.4, "upper_mark_eV": -0.4}}, "states_at_the_fermi_level_per_eV_per_atom": 0.4, "mean_states_per_eV_per_atom_in_ranges_from_the_fermi_level": {"−1.5 to 0 eV": 0.42, "−0.3 to 0 eV": 0.49, "0 to 0.3 eV": 0.35, "0 to 1.5 eV": 0.43}, "shares_at_the_fermi_level_percent": {"In 5p": 46, "Sr 4d": 24, "Pt 5d": 14, "In 5s": 5, "the rest": 11}, "states_at_the_fermi_level_per_eV_per_atom_of_its_element": {"Sr 4d": 0.33, "Pt 5d": 0.19, "In 5s": 0.047, "In 5p": 0.43}}, "ground_state": {"method": "r²SCAN", "program": "our DFT code", "energy_above_hull_meV_per_atom": 52, "magnetic_order": "none"}, "notes_on_the_results": {"notes": ["Within 1.5 eV of the Fermi level the density of states, per eV and atom and averaged over about 0.1 eV, is highest (0.54) at +0.60 eV. Within 1.5 eV of the Fermi level it is lowest (0.29) at −0.65 eV."]}, "run_times": {"this_property": ["Our DFT code, r²SCAN single point with density of states, 2 runs (7 atoms, 9×9×9 k-mesh, 17×17×17 k-mesh for the density of states): 61 to 71 s each on 16 vCPUs (AMD EPYC).", "Of these, the runs added for the analysis of the shells (methods run: r²SCAN) used 19 vCPU-minutes.", "Of these, the runs added for the analysis of the Fermi level (methods run: r²SCAN) used 16 vCPU-minutes.", "A calculation may also rest on runs that weren't added for it."]}}